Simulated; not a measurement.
{"formula": "AgIn5Se8", "space_group": "P-42m", "property": "point defect", "of": {"defect": "Sr on Ag's site"}, "method": {"name": "HSE06 supercell at one k-point, with the atoms held where r²SCAN+rVV10 left them after a search in PBEsol, and corrected for its size", "program": "VASP 6.6.1, with our DFT code for the band gap and the permittivities, and pydefect 0.10.1 for the correction"}, "notes": ["Charges from +1 to −1 were calculated, in a supercell of 56 atoms whose images lie 11.6 Å apart. There, at one mean-value k-point, away from Γ, VASP relaxed eleven defect structures with PBEsol, and then, with r²SCAN+rVV10, the best at each charge that the defect held. A relaxation stops, often at its first step in the second functional, once it is predicted to gain under 4 meV more in the first or 8 meV in the second, and that gain is counted. One that runs out of steps may have up to 50 meV left. The size correction (after Kumagai and Oba) uses a static permittivity of 10.4 to 11.5 by axis.", "Only the nearest neighbours are listed, so longer bonds may be left out.", "A shallow level's depth isn't the hybrid's own, since the model takes its mass and permittivity from the study in r²SCAN.", "The remaining notes are on the crystal's structure and ground state.", "A real form can lie above another if it is made at high pressure or temperature. DFT can also misrank two forms, as r²SCAN puts rutile above anatase, and hcp Co above bcc.", "r²SCAN+rVV10 puts Cu's and Ag's filled d levels too high, so such a compound's gap is typically 0.6 to 1.1 eV too narrow, and can close."], "caution": "Some of these results are doubtful; see the notes after them.", "values": {"host_band_gap_eV": 1.18, "stable_charges": [1, 0], "transition_levels": [{"charges": "+1/0", "above_valence_band_eV": 1.17, "below_conduction_band_eV": 0.02, "kind": "shallow donor"}]}, "structure": {"cell": {"a": 5.799, "c": 11.761}, "sites": [["Ag", "1a", 0, 0, 0], ["In", "1b", 0.5, 0.5, 0.5], ["In", "4m", 0, 0.5, 0.2453], ["Se", "4n", 0.225, 0.225, 0.3883], ["Se", "4n", 0.2754, 0.2754, 0.8836]], "relaxed_in": "r²SCAN+rVV10", "starting_structure": "a measured one from the Crystallography Open Database"}, "ground_state": {"method": "r²SCAN+rVV10", "program": "our DFT code", "energy_above_hull_meV_per_atom": 6, "magnetic_order": "none"}, "notes_on_the_results": {"notes": ["VASP then ran HSE06 on two of the defect's structures and on the perfect cell, with the atoms held. Those are the states that were stable in r²SCAN or might become so, and the hybrid hasn't tested any other charge. The valence-band top is the perfect cell's highest level, moved by r²SCAN's step from its k-point to the true top, and the gap of 1.2 eV is HSE06's by our DFT code.", "As the Fermi level rises through the gap, the defect's charge goes from +1 to 0. (+1/0) is shallow: no deeper state of its electron was found, and a hydrogen-like model with a calculated band mass of 0.14 free-electron masses binds it by roughly 0.016 eV. No negative state was found to be stable in the gap.", "Counting from the valence-band top, the study from r²SCAN+rVV10's energies, in the same gap, has (+1/0) shallow, about 0.016 eV from the conduction-band bottom by a hydrogen-like model.", "At a charge of +1, it has 4 Se at 2.91 to 2.94 Å, where Ag had 4 Se at 2.64 Å.", "In HSE06 some of the charge is in a band at a charge of 0, so that state is left out.", "At a charge of −1 the extra electrons spread widely from each of the search's usual starting structures that settled in PBEsol, whose conduction band lies too low. So four distorted starting structures were relaxed again at a k-point where that band lies 0.53 eV higher. The lowest structure that kept those electrons localised gave no such state back at the usual k-point, with its atoms held. A DX centre isn't ruled out.", "These further numbers aren't settled. A state at a charge of 0 isn't counted, since some of the charge is in a band. If it is counted, then by HSE06's own states, at +1 and 0, (+1/0) lies 0.57 eV inside the conduction band. The energy of so spread an electron depends on the cell. At its one k-point, the perfect crystal's lowest empty level lies 0.76 eV above the conduction-band bottom, and the electron gains up to 0.08 eV by exchange with itself.", "The remaining notes are on the crystal's structure and ground state.", "The crystal lies 6 meV per atom above another structure of this formula, one built by analogy with a form of AgIn₅S₈, in space group F-43m."], "on_the_method": {"known_error": "Twenty donors' levels were 0.13 eV from measured ones on average, but the eight deeper than 0.1 eV were 0.3 off and the worst 1.2."}}, "run_times": {"this_property": ["Our DFT code, r²SCAN single point, 2 runs (14 atoms): 17 s (32 k-points) and 29 s (100 k-points) on 4 vCPUs (AMD EPYC).", "Our DFT code, r²SCAN single point with band energies (14 atoms, 64 k-points, bands at 59 k-points): 21 s on 16 vCPUs (AMD EPYC).", "Our DFT code, r²SCAN single point with band energies (14 atoms, 64 k-points, bands at 14 k-points): 31 s on 4 vCPUs (AMD EPYC).", "Our DFT code, HSE06 single point with band energies (14 atoms, 75 k-points, bands at 2 k-points): 4.1 min on 16 vCPUs (AMD EPYC).", "Our DFT code, r²SCAN single point with band energies (14 atoms, 75 k-points, bands at 4 k-points): 15 s on 4 vCPUs (AMD EPYC).", "Our DFT code, r²SCAN DFPT Γ-point phonons, permittivity and Born charges with their ground state (14 atoms, 100 k-points, 405-point k-mesh for the density and further k-points of its own for the field's response): 4.1 min on 16 vCPUs (AMD EPYC).", "pydefect, finite-size charge corrections, 11 runs: 2 to 3 s each on 4 vCPUs (AMD EPYC), summing to 23 s.", "Its runs, timed or not, include those on the perfect crystal, and the semilocal search for the defect's structures."]}}